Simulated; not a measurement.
{"formula": "Rb2Zr(IO3)6", "space_group": "R-3", "property": "lattice thermal conductivity", "of": {"temperature_K": 300}, "method": {"name": "the phonons' Boltzmann equation with three-phonon, four-phonon and isotope scattering, and wave-like tunnelling between branches, on forces from r²SCAN", "program": "The DFT code, phono3py 4.13 and FourPhonon 1.3, with our own scripts for the force constants", "known_error": "In our test of r²SCAN near 300 K on 44 crystals that are bonded in three dimensions, it lay typically 13% above single crystals' measured values and 50% above polycrystals', and one in ten was off by a factor of 2."}, "notes": ["The conductivity is a mean over directions, for the perfect lattice as it is at 0 K, whether or not that survives to this temperature.", "The force constants were fitted to the forces in 52 randomly displaced supercells, with Born charges found by perturbation theory with r²SCAN.", "The strongest bonds set the cubic forces' share, which says little of a loosely held atom.", "The carriers' medians are weighted by the heat that each mode carries, and that of the free path needn't be the product of the other two. These medians follow whichever modes still carry the heat, so more scattering can raise them.", "Branches are counted from the lowest at each wavevector.", "The phonons' mesh has 375 wavevectors, and a listed mode's share of the heat is that of all its equivalent wavevectors together. The modes nearest Γ also stand for the longer waves that the mesh misses, so their shares, and those of the lowest frequencies, depend on the mesh.", "Tunnelling between branches is in the conductivity, and is left out of the shares of the heat and of the medians.", "An element's sites are numbered in the order in which the structure lists them.", "Wavevectors q are in the reciprocal axes of the conventional cell.", "The values leave out spin–orbit coupling.", "The remaining notes are on the crystal's structure and ground state.", "The gap in r²SCAN is typically 20 to 30% too narrow, by our tests."], "structure": {"cell": {"a": 11.63, "c": 11.599}, "sites": [["Rb", "6c", 0, 0, 0.3335], ["Zr", "3a", 0, 0, 0], ["I", "18f", 0.0137, 0.3954, 0.7807], ["O", "18f", 0.0434, 0.5781, 0.3564], ["O", "18f", 0.0463, 0.1586, 0.1104], ["O", "18f", 0.0681, 0.5478, 0.122]], "relaxed_in": "r²SCAN", "starting_structure": "a measured one from the Crystallography Open Database"}, "values": {"conductivity_W_per_m_K": 1.1, "conductivity_by_axis_W_per_m_K": {"a": 1.1, "b": 1.1, "c": 1.1}, "isotopically_pure_conductivity_W_per_m_K": 1.1, "conductivity_in_100_nm_grains_W_per_m_K": 0.97, "conductivity_by_axis_within_one_100_nm_grain_W_per_m_K": {"a": 0.98, "b": 0.98, "c": 0.94}, "frequency_below_which_heat_is_carried_in_100_nm_grains_cm-1": {"50%": 39, "90%": 246}, "percent_of_heat_by_the_lowest_three_branches_in_100_nm_grains": 62, "lattice_thermal_diffusivity_mm2_per_s": 0.56, "isochoric_heat_capacity_MJ_per_m3_K": 1.95, "heat_carriers": {"median_free_path_nm": 12, "median_speed_km_per_s": 1.8, "median_lifetime_ps": 5.7, "percent_of_heat_capacity_that_carries_half_the_heat": 0.73}, "frequency_below_which_heat_is_carried_cm-1": {"50%": 33, "90%": 207}, "percent_of_heat_by_frequency_cm-1": {"0 to 50": 68, "50 to 100": 15, "100 to 150": 5, "150 to 200": 3, "200 to 250": 2, "250 to 300": 1, "300 to 350": 2, "350 to 400": 2, "over 400": 3}, "percent_of_heat_by_branch": {"1": 22, "2": 24, "3": 22, "4": 2, "5": 2, "6": 1, "7 to 81": 27}, "modes_that_carry_the_most_heat": [{"branch": 3, "at": "q = (1/5, 0, 0)", "equivalent_wavevectors": 6, "frequency_cm-1": 23, "speed_km_per_s": 3.4, "lifetime_ps": 15, "percent_of_heat": 6.3}, {"branch": 2, "at": "q = (1/5, 0, 0)", "equivalent_wavevectors": 6, "frequency_cm-1": 16, "speed_km_per_s": 2.4, "lifetime_ps": 26, "percent_of_heat": 5.4}, {"branch": 1, "at": "q = (1/5, 0, 0)", "equivalent_wavevectors": 6, "frequency_cm-1": 12, "speed_km_per_s": 1.8, "lifetime_ps": 25, "percent_of_heat": 3.1}, {"branch": 3, "at": "q = (1/5, 0, 1/5)", "equivalent_wavevectors": 6, "frequency_cm-1": 28, "speed_km_per_s": 3.2, "lifetime_ps": 9.6, "percent_of_heat": 2.9}, {"branch": 1, "at": "q = (1/5, 0, 1/5)", "equivalent_wavevectors": 6, "frequency_cm-1": 18, "speed_km_per_s": 2.4, "lifetime_ps": 15, "percent_of_heat": 2.6}, {"branch": 3, "at": "q = (0, 1/5, 1/5)", "equivalent_wavevectors": 6, "frequency_cm-1": 29, "speed_km_per_s": 3.2, "lifetime_ps": 8.3, "percent_of_heat": 2.6}, {"branch": 1, "at": "q = (0, 1/5, 1/5)", "equivalent_wavevectors": 6, "frequency_cm-1": 16, "speed_km_per_s": 2.1, "lifetime_ps": 19, "percent_of_heat": 2.6}, {"branch": 2, "at": "q = (0, 1/5, 1/5)", "equivalent_wavevectors": 6, "frequency_cm-1": 19, "speed_km_per_s": 2.1, "lifetime_ps": 19, "percent_of_heat": 2.5}], "heat_capacity_weighted_anharmonic_linewidth_percent_of_frequency": 3.4, "cubic_forces_at_classical_thermal_displacements_percent_of_harmonic": 16, "four_phonon_percent_of_heat_carrying_phonons_scattering": 12, "tunnelling_percent_of_conductivity": 32}, "ground_state": {"method": "r²SCAN", "program": "dft", "energy_above_hull_meV_per_atom": 0, "magnetic_order": "none"}, "notes_on_the_results": {"notes": ["The conductivity would be 10% higher without four-phonon scattering, and unchanged in the relaxation-time approximation.", "Our own correction for the longest sound waves, which phono3py's mesh samples poorly, gives 10% of the conductivity.", "The grains' walls are taken to scatter every phonon. The conductivity in grains includes 0.35 W/(m K) of tunnelling, which was calculated again with the walls' scattering added to the modes' widths. The values by axis within one grain include tunnelling.", "Tunnelling isn't calculated again for the mean values without four-phonon scattering and with one isotope of each element, but is held at 0.35 W/(m K).", "By the fitted force constants, the lowest optical mode at Γ is 52 cm⁻¹, moving the atoms mostly perpendicular to c, with 66% of its kinetic energy on I and 34% on O (25% on O2); and the lowest mode of the waves that double the cell, at q = (1/2, 0, 1/2), is 34 cm⁻¹, with 53% of its kinetic energy on I and 43% on O (18% on O3 and 13% on O2). Under 40 cm⁻¹ the fit can be off by tens of cm⁻¹, and can hide a weak instability. A mode can be low because its atoms are heavy, so these shares needn't show which atom is held most loosely.", "A separate calculation of its harmonic spectrum, by frozen waves, found no imaginary mode at its own wavevectors."]}, "run_times": {"this_property": ["Drawing of randomly displaced supercells: 2 s on 4 vCPUs (AMD EPYC).", "r²SCAN single point, 56 runs: from 11 s (81 atoms, 4 k-points) to 42 s (135 atoms, 4 k-points) on 16 vCPUs (AMD EPYC), summing to 20 min.", "r²SCAN DFPT permittivity and Born charges with their ground state (27 atoms, 3×3×3 k-mesh, further k-points of its own for the field's response): 17 s on 16 vCPUs (AMD EPYC).", "phono3py and FourPhonon, phonon Boltzmann transport with three-phonon scattering and randomly sampled four-phonon processes, after a fit of force constants to given forces (27 atoms, 375 three-phonon q-points): 6.9 min on 16 vCPUs (AMD EPYC).", "Together these used 7.2 vCPU-hours."]}}